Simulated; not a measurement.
{"material": "amorphous La₀.₇Ta₀.₃O₁.₈ on Ge", "family": "amorphous insulators on silicon, germanium and other cubic channels", "design": {"channel": "Ge", "host": "La", "guest": "Ta", "share": 0.3, "nitrogen": 0}, "what": "one periodic stack of amorphous La₀.₇Ta₀.₃O₁.₈ and Ge(001), with two interfaces", "formula": "La28Ta12Ge88O88", "method": "A stack is periodic, with two abrupt interfaces on Ge(001), and has no native oxide, interlayer, hydrogen or fixed charge. The insulator has just enough extra anions to take the electrons of the faces' cut bonds. The insulator was melted and quenched between the faces by the learned potential PET-MAD, with every mass set to 25 u, under restraints that keep the channel whole, its back bonds free of anions, the anions apart and the film unpolarised. Then r²SCAN relaxed it for up to about eight steps at one k-point, with the channel's inner planes held, and lined up the two sides by the potentials at their atoms. The insulator's edges are medians over 6 cells of the glass alone, which PET-MAD quenched and r²SCAN relaxed. They are from PBE0 with 1/ε∞ of exact exchange, in one snapshot of PET-MAD's zero-point and 300 K vibrations. The channel's edges are HSE06's at r²SCAN's lattice, with the valence edge raised as spin–orbit coupling raises r²SCAN's. The code is our DFT code, but for the channel's lattice and spin–orbit shift and the glass's ε∞, which are VASP's.", "check_against_measurements": {"summary": "This method failed its check, against internal photoemission from one group on 12 channels and photoemission from seven groups on silicon. Between channels, a change in the insulator's conduction edge over the channel's valence edge was 0.68 eV off (root mean square), where 0.5 was allowed and predicting no change gives 0.70. A change of insulator was 0.69 eV off for electrons, against 0.64, and 0.87 for holes, against 0.92. Without silica, both were about twice as far off as predicting no change. Against internal photoemission, the conduction edges of insulators other than silica lay 0.5 eV too low on silicon, on average, and 0.5 eV too high on germanium. Barriers for holes were 0.7 eV too high on average, and Al₂O₃'s and HfO₂'s on silicon 0.9 to 2.3 eV too high. Nine of the alloy channels weren't compared, SiGe among them. The channel's gap, which the barrier for electrons subtracts, is unchecked, as are the density, the permittivity and the bonds.", "properties": {}}, "caveats": ["The potential feels no long-range field, and it sets where the ions near the interface end up, and so the interface's dipole. Melting eight pairs again in r²SCAN moved their mean barriers by up to 0.7 eV, and the standard errors leave that out.", "A stack has a gap if r²SCAN gives it over 0.3 eV at its one k-point. The others are averaged in, and the mean is unsound if they are the majority.", "By our own rule, a cell is partly crystallised if its cations' strongest Bragg peak is over half a perfect crystal's. Glassy ones have 0.15 to 0.4 of it, and some lie between.", "The hybrid's gaps of these glasses can miss those of real films by about 2 eV either way. Silica's is 9.9 eV against a measured 8.9 (Afanas'ev and Stesmans, 2000)."], "against_photoemission": "This very pair wasn't compared. In the check's Hf₂La₂O₇ on Ge, the insulator's conduction edge over the channel's valence edge is 0.71 eV above one group's measured value, and the barrier for holes is 0.65 eV below what follows from that group's gap of the insulator. This design may miss by another amount.", "this_stack": {"electron_barrier_ev": 2.94, "hole_barrier_ev": 2.112, "r2scan_gap_at_one_k_point_ev": 0.371}, "mean_of_all_stacks": {"electron_barrier_ev": 2.734, "hole_barrier_ev": 2.319, "percent_with_a_gap": 80.0}, "partly_crystallised": false, "strongest_bragg_peak_of_the_cations": 0.274, "mean_atom_of_the_channel_faces": {"bonds_to_insulator_anions": 2.0, "bonds_to_insulator_cations": 0.0, "bonds_along_the_face": 0.0, "share_with_under_four_bonds": 0.062}, "largest_force_left_ev_angstrom": 0.185, "quench_ps": 14.1, "structure_from_learned_potential": {"lattice_angstrom": [[11.361, 0.0, 0.0], [0.0, 11.361, 0.0], [0.0, 0.0, 32.894]], "sites_fractional": [["Ge", 0.9689, 0.9848, 0.4297], ["Ge", 0.2797, 0.2799, 0.4374], ["Ge", 0.0222, 0.5255, 0.4292], ["Ge", 0.2413, 0.7365, 0.4275], ["Ge", 0.5295, 0.0154, 0.4321], ["Ge", 0.7309, 0.2345, 0.4306], ["Ge", 0.5036, 0.493, 0.4434], ["Ge", 0.7745, 0.7595, 0.4307], ["Ge", 0.1345, 0.3764, 0.3902], ["Ge", 0.3793, 0.129, 0.3929], ["Ge", 0.1238, 0.8803, 0.3892], ["Ge", 0.3888, 0.6154, 0.3913], ["Ge", 0.6184, 0.381, 0.3905], ["Ge", 0.8674, 0.1255, 0.386], ["Ge", 0.6318, 0.873, 0.3887], ["Ge", 0.8818, 0.6285, 0.3851], ["Ge", 0.0028, 0.252, 0.3472], ["Ge", 0.2527, 0.0055, 0.3479], ["Ge", 0.005, 0.7552, 0.3442], ["Ge", 0.2546, 0.5025, 0.3461], ["Ge", 0.5001, 0.2517, 0.3466], ["Ge", 0.7487, 0.9986, 0.3439], ["Ge", 0.501, 0.7495, 0.3471], ["Ge", 0.75, 0.4984, 0.3466], ["Ge", 0.125, 0.125, 0.3022], ["Ge", 0.375, 0.375, 0.3022], ["Ge", 0.125, 0.625, 0.3022], ["Ge", 0.375, 0.875, 0.3022], ["Ge", 0.625, 0.125, 0.3022], ["Ge", 0.875, 0.375, 0.3022], ["Ge", 0.625, 0.625, 0.3022], ["Ge", 0.875, 0.875, 0.3022], ["Ge", 0.0, 0.0, 0.259], ["Ge", 0.25, 0.25, 0.259], ["Ge", 0.0, 0.5, 0.259], ["Ge", 0.25, 0.75, 0.259], ["Ge", 0.5, 0.0, 0.259], ["Ge", 0.75, 0.25, 0.259], ["Ge", 0.5, 0.5, 0.259], ["Ge", 0.75, 0.75, 0.259], ["Ge", 0.125, 0.375, 0.2159], ["Ge", 0.375, 0.125, 0.2159], ["Ge", 0.125, 0.875, 0.2159], ["Ge", 0.375, 0.625, 0.2159], ["Ge", 0.625, 0.375, 0.2159], ["Ge", 0.875, 0.125, 0.2159], ["Ge", 0.625, 0.875, 0.2159], ["Ge", 0.875, 0.625, 0.2159], ["Ge", 0.0, 0.25, 0.1727], ["Ge", 0.25, 0.0, 0.1727], ["Ge", 0.0, 0.75, 0.1727], ["Ge", 0.25, 0.5, 0.1727], ["Ge", 0.5, 0.25, 0.1727], ["Ge", 0.75, 0.0, 0.1727], ["Ge", 0.5, 0.75, 0.1727], ["Ge", 0.75, 0.5, 0.1727], ["Ge", 0.125, 0.125, 0.1295], ["Ge", 0.375, 0.375, 0.1295], ["Ge", 0.125, 0.625, 0.1295], ["Ge", 0.375, 0.875, 0.1295], ["Ge", 0.625, 0.125, 0.1295], ["Ge", 0.875, 0.375, 0.1295], ["Ge", 0.625, 0.625, 0.1295], ["Ge", 0.875, 0.875, 0.1295], ["Ge", 0.0087, 0.9981, 0.083], ["Ge", 0.2529, 0.2425, 0.0841], ["Ge", 0.9982, 0.5026, 0.0876], ["Ge", 0.2522, 0.7501, 0.0851], ["Ge", 0.5071, 0.9955, 0.0829], ["Ge", 0.753, 0.2449, 0.0826], ["Ge", 0.5064, 0.4964, 0.0846], ["Ge", 0.7533, 0.7456, 0.0843], ["Ge", 0.1239, 0.3807, 0.0461], ["Ge", 0.3783, 0.1126, 0.038], ["Ge", 0.1413, 0.8754, 0.0378], ["Ge", 0.3833, 0.6288, 0.0429], ["Ge", 0.6321, 0.3759, 0.0383], ["Ge", 0.8862, 0.1216, 0.0371], ["Ge", 0.6395, 0.8723, 0.0371], ["Ge", 0.8727, 0.6127, 0.0414], ["Ge", 0.9922, 0.2805, 0.9983], ["Ge", 0.2849, 0.97, 0.9869], ["Ge", 1.0, 0.7491, 0.0019], ["Ge", 0.2637, 0.491, 0.0037], ["Ge", 0.4805, 0.2659, 0.9978], ["Ge", 0.8008, 0.9627, 0.9923], ["Ge", 0.499, 0.7528, 0.9959], ["Ge", 0.7657, 0.4821, 0.9878], ["O", 0.0591, 0.0969, 0.7177], ["O", 0.9516, 0.1201, 0.8821], ["O", 0.879, 0.9106, 0.8685], ["Ta", 0.1559, 0.0082, 0.7543], ["O", 0.0676, 0.8685, 0.7393], ["O", 0.254, 0.2402, 0.6695], ["O", 0.7344, 0.5659, 0.7713], ["O", 0.8725, 0.8723, 0.4527], ["O", 0.1158, 0.3894, 0.7936], ["O", 0.8939, 0.6556, 0.5468], ["O", 0.6602, 0.4327, 0.9455], ["O", 0.0646, 0.2565, 0.9513], ["La", 0.4645, 0.4688, 0.7319], ["O", 0.4728, 0.9342, 0.4727], ["O", 0.9992, 0.5799, 0.7434], ["O", 0.7322, 0.0105, 0.6612], ["O", 0.9085, 0.6932, 0.8238], ["O", 0.1162, 0.7793, 0.8848], ["La", 0.9003, 0.9243, 0.6951], ["O", 0.7437, 0.213, 0.8993], ["O", 0.6926, 0.3507, 0.5533], ["La", 0.5872, 0.4213, 0.6143], ["O", 0.4068, 0.3454, 0.5876], ["O", 0.8767, 0.3084, 0.8323], ["O", 0.6906, 0.4488, 0.68], ["O", 0.6376, 0.1179, 0.4506], ["O", 0.5782, 0.9296, 0.7858], ["La", 0.1086, 0.6888, 0.5243], ["Ta", 0.4038, 0.1948, 0.6971], ["Ta", 0.5647, 0.0355, 0.8319], ["O", 0.7453, 0.8549, 0.5757], ["O", 0.6834, 0.2296, 0.6221], ["O", 0.3557, 0.3657, 0.9922], ["O", 0.4589, 0.5775, 0.6445], ["La", 0.0093, 0.2669, 0.498], ["La", 0.9056, 0.1656, 0.7854], ["O", 0.9132, 0.3917, 0.5522], ["La", 0.085, 0.7191, 0.7914], ["O", 0.8591, 0.6993, 0.6415], ["O", 0.4392, 0.9977, 0.5557], ["La", 0.1346, 0.0051, 0.871], ["O", 0.5491, 0.8313, 0.6506], ["O", 0.6182, 0.9809, 0.8834], ["Ta", 0.4376, 0.7257, 0.6683], ["O", 0.7277, 0.0951, 0.5587], ["La", 0.7742, 0.5031, 0.5099], ["O", 0.2238, 0.5117, 0.9518], ["O", 0.2152, 0.258, 0.4851], ["La", 0.9138, 0.3264, 0.8996], ["O", 0.5514, 0.6832, 0.9509], ["La", 0.9021, 0.4792, 0.8029], ["O", 0.3109, 0.029, 0.736], ["O", 0.7369, 0.0763, 0.8289], ["Ta", 0.6723, 0.5768, 0.9096], ["La", 0.8138, 0.5951, 0.7061], ["O", 0.074, 0.4206, 0.6513], ["La", 0.3155, 0.1857, 0.5548], ["O", 0.4222, 0.9457, 0.8443], ["La", 0.1752, 0.8849, 0.6071], ["O", 0.7993, 0.073, 0.7347], ["O", 0.1057, 0.5536, 0.5799], ["La", 0.7481, 0.2485, 0.6929], ["O", 0.9909, 0.0664, 0.474], ["O", 0.5629, 0.1784, 0.7237], ["O", 0.125, 0.6382, 0.4458], ["La", 0.2807, 0.2836, 0.8132], ["O", 0.4577, 0.0683, 0.6635], ["O", 0.9775, 0.4856, 0.4783], ["Ta", 0.0279, 0.4155, 0.5953], ["La", 0.1141, 0.4084, 0.7266], ["O", 0.0668, 0.5431, 0.8836], ["La", 0.259, 0.2823, 0.9279], ["O", 0.3239, 0.4181, 0.8708], ["O", 0.0374, 0.853, 0.5512], ["O", 0.3963, 0.3755, 0.4504], ["O", 0.1126, 0.1075, 0.7987], ["O", 0.398, 0.8587, 0.9699], ["La", 0.8844, 0.9693, 0.5318], ["O", 0.5383, 0.5182, 0.8798], ["O", 0.9048, 0.8513, 0.9749], ["Ta", 0.7984, 0.0494, 0.8861], ["O", 0.0655, 0.6891, 0.9567], ["La", 0.0798, 0.1602, 0.6435], ["O", 0.8808, 0.3771, 0.9752], ["O", 0.2483, 0.0231, 0.5086], ["O", 0.4967, 0.6996, 0.8306], ["O", 0.765, 0.7915, 0.7316], ["O", 0.4633, 0.7152, 0.7249], ["Ta", 0.3913, 0.5579, 0.8435], ["La", 0.7161, 0.7423, 0.8006], ["Ta", 0.3539, 0.9093, 0.516], ["O", 0.7326, 0.6684, 0.4697], ["O", 0.8097, 0.3014, 0.47], ["O", 0.4335, 0.4551, 0.8013], ["O", 0.1986, 0.8958, 0.8023], ["La", 0.9063, 0.7343, 0.898], ["O", 0.9061, 0.2879, 0.622], ["La", 0.2922, 0.4315, 0.6376], ["O", 0.2782, 0.6407, 0.8092], ["Ta", 0.795, 0.2392, 0.5769], ["O", 0.0178, 0.9705, 0.6404], ["O", 0.2833, 0.7967, 0.5523], ["Ta", 0.1683, 0.636, 0.912], ["Ta", 0.7967, 0.7049, 0.589], ["O", 0.2369, 0.027, 0.9406], ["O", 0.7883, 0.5092, 0.8766], ["O", 0.4707, 0.2289, 0.9449], ["La", 0.6009, 0.0085, 0.6076], ["O", 0.3467, 0.2845, 0.745], ["O", 0.3262, 0.6601, 0.8919], ["La", 0.3853, 0.8182, 0.7873], ["O", 0.7711, 0.0088, 0.9426], ["O", 0.6883, 0.7286, 0.8839], ["La", 0.6081, 0.974, 0.7138], ["O", 0.9379, 0.1596, 0.5514], ["O", 0.2128, 0.0782, 0.5994], ["La", 0.4882, 0.8149, 0.8976], ["O", 0.4637, 0.3347, 0.6729], ["O", 0.1392, 0.3098, 0.5786], ["O", 0.8934, 0.33, 0.7399], ["O", 0.2914, 0.7792, 0.6553], ["O", 0.7941, 0.6074, 0.9528], ["O", 0.5006, 0.1856, 0.8341], ["O", 0.2257, 0.18, 0.8717], ["La", 0.5714, 0.3064, 0.8907], ["O", 0.6828, 0.5915, 0.5799], ["O", 0.2753, 0.7852, 0.4762], ["O", 0.289, 0.5022, 0.7051]]}, "structure_after_r2scan": {"lattice_angstrom": [[11.361, 0.0, 0.0], [0.0, 11.361, 0.0], [0.0, 0.0, 32.894]], "sites_fractional": [["Ge", 0.9611, 0.9871, 0.4332], ["Ge", 0.2671, 0.2809, 0.4403], ["Ge", 0.017, 0.5275, 0.4327], ["Ge", 0.2357, 0.7365, 0.4311], ["Ge", 0.5206, 0.0174, 0.4357], ["Ge", 0.724, 0.2345, 0.4329], ["Ge", 0.493, 0.4907, 0.4476], ["Ge", 0.7679, 0.7612, 0.4328], ["Ge", 0.1272, 0.3786, 0.3914], ["Ge", 0.373, 0.1307, 0.3945], ["Ge", 0.1196, 0.8815, 0.3911], ["Ge", 0.3848, 0.6157, 0.3922], ["Ge", 0.6136, 0.3832, 0.3908], ["Ge", 0.8631, 0.1263, 0.3866], ["Ge", 0.6245, 0.8747, 0.3907], ["Ge", 0.8771, 0.6295, 0.387], ["Ge", 0.0005, 0.2512, 0.3475], ["Ge", 0.2505, 0.0044, 0.3486], ["Ge", 0.003, 0.7539, 0.3457], ["Ge", 0.2524, 0.5021, 0.3473], ["Ge", 0.4982, 0.2506, 0.3479], ["Ge", 0.7452, 0.9965, 0.3452], ["Ge", 0.498, 0.7487, 0.3475], ["Ge", 0.7485, 0.4975, 0.3471], ["Ge", 0.125, 0.125, 0.3022], ["Ge", 0.375, 0.375, 0.3022], ["Ge", 0.125, 0.625, 0.3022], ["Ge", 0.375, 0.875, 0.3022], ["Ge", 0.625, 0.125, 0.3022], ["Ge", 0.875, 0.375, 0.3022], ["Ge", 0.625, 0.625, 0.3022], ["Ge", 0.875, 0.875, 0.3022], ["Ge", 0.0, 0.0, 0.259], ["Ge", 0.25, 0.25, 0.259], ["Ge", 0.0, 0.5, 0.259], ["Ge", 0.25, 0.75, 0.259], ["Ge", 0.5, 0.0, 0.259], ["Ge", 0.75, 0.25, 0.259], ["Ge", 0.5, 0.5, 0.259], ["Ge", 0.75, 0.75, 0.259], ["Ge", 0.125, 0.375, 0.2159], ["Ge", 0.375, 0.125, 0.2159], ["Ge", 0.125, 0.875, 0.2159], ["Ge", 0.375, 0.625, 0.2159], ["Ge", 0.625, 0.375, 0.2159], ["Ge", 0.875, 0.125, 0.2159], ["Ge", 0.625, 0.875, 0.2159], ["Ge", 0.875, 0.625, 0.2159], ["Ge", 0.0, 0.25, 0.1727], ["Ge", 0.25, 0.0, 0.1727], ["Ge", 0.0, 0.75, 0.1727], ["Ge", 0.25, 0.5, 0.1727], ["Ge", 0.5, 0.25, 0.1727], ["Ge", 0.75, 0.0, 0.1727], ["Ge", 0.5, 0.75, 0.1727], ["Ge", 0.75, 0.5, 0.1727], ["Ge", 0.125, 0.125, 0.1295], ["Ge", 0.375, 0.375, 0.1295], ["Ge", 0.125, 0.625, 0.1295], ["Ge", 0.375, 0.875, 0.1295], ["Ge", 0.625, 0.125, 0.1295], ["Ge", 0.875, 0.375, 0.1295], ["Ge", 0.625, 0.625, 0.1295], ["Ge", 0.875, 0.875, 0.1295], ["Ge", 0.0054, 0.0014, 0.084], ["Ge", 0.2535, 0.2425, 0.0839], ["Ge", 0.9963, 0.5038, 0.0884], ["Ge", 0.249, 0.7517, 0.0871], ["Ge", 0.5033, 0.9996, 0.0832], ["Ge", 0.7516, 0.2449, 0.0842], ["Ge", 0.505, 0.4952, 0.086], ["Ge", 0.7524, 0.7459, 0.0857], ["Ge", 0.1209, 0.38, 0.0474], ["Ge", 0.3821, 0.1208, 0.0354], ["Ge", 0.1356, 0.8763, 0.0405], ["Ge", 0.3773, 0.627, 0.0463], ["Ge", 0.6329, 0.3763, 0.0403], ["Ge", 0.8827, 0.1257, 0.0379], ["Ge", 0.635, 0.8725, 0.0403], ["Ge", 0.8688, 0.6131, 0.0423], ["Ge", 0.9884, 0.2857, 0.9988], ["Ge", 0.2765, 0.9705, 0.9906], ["Ge", 0.9928, 0.7527, 0.0054], ["Ge", 0.2601, 0.4911, 0.0064], ["Ge", 0.487, 0.2778, 0.9937], ["Ge", 0.7902, 0.9657, 0.9959], ["Ge", 0.4896, 0.7548, 0.002], ["Ge", 0.7599, 0.4843, 0.9898], ["O", 0.0414, 0.0962, 0.7239], ["O", 0.9335, 0.1182, 0.8822], ["O", 0.8487, 0.9108, 0.8733], ["Ta", 0.1275, 0.9979, 0.7616], ["O", 0.0229, 0.8692, 0.7504], ["O", 0.2336, 0.2591, 0.6719], ["O", 0.6787, 0.5748, 0.772], ["O", 0.8657, 0.8732, 0.4548], ["O", 0.0675, 0.3608, 0.796], ["O", 0.8773, 0.6552, 0.5479], ["O", 0.6359, 0.4398, 0.9566], ["O", 0.066, 0.2593, 0.9537], ["La", 0.4608, 0.4902, 0.7349], ["O", 0.4632, 0.944, 0.4776], ["O", 0.9652, 0.5842, 0.7511], ["O", 0.7044, 0.0281, 0.6681], ["O", 0.8632, 0.6831, 0.8296], ["O", 0.0799, 0.762, 0.8842], ["La", 0.8749, 0.9416, 0.7019], ["O", 0.7457, 0.2163, 0.9124], ["O", 0.6712, 0.3571, 0.5548], ["La", 0.5639, 0.4332, 0.6161], ["O", 0.3829, 0.3575, 0.5924], ["O", 0.8218, 0.3115, 0.8371], ["O", 0.6599, 0.4638, 0.6854], ["O", 0.6306, 0.1199, 0.453], ["O", 0.5478, 0.9407, 0.7928], ["La", 0.0914, 0.6932, 0.5291], ["Ta", 0.3855, 0.2182, 0.6976], ["Ta", 0.5283, 0.0399, 0.84], ["O", 0.7269, 0.8601, 0.5797], ["O", 0.6598, 0.243, 0.6245], ["O", 0.3561, 0.3702, 0.9955], ["O", 0.439, 0.593, 0.6489], ["La", 0.9961, 0.2698, 0.5026], ["La", 0.8957, 0.1806, 0.7894], ["O", 0.8927, 0.395, 0.5559], ["La", 0.0488, 0.7177, 0.8012], ["O", 0.8347, 0.688, 0.6418], ["O", 0.4195, 0.0057, 0.5606], ["La", 0.12, 0.0067, 0.8752], ["O", 0.5179, 0.8477, 0.6574], ["O", 0.5897, 0.9805, 0.8897], ["Ta", 0.409, 0.7375, 0.6738], ["O", 0.7072, 0.1004, 0.5634], ["La", 0.7604, 0.5053, 0.5121], ["O", 0.214, 0.5141, 0.9556], ["O", 0.2023, 0.2629, 0.488], ["La", 0.9185, 0.326, 0.8997], ["O", 0.5305, 0.6806, 0.9571], ["La", 0.8428, 0.4799, 0.8033], ["O", 0.2833, 0.9792, 0.7457], ["O", 0.7002, 0.0973, 0.839], ["Ta", 0.6335, 0.5745, 0.9169], ["La", 0.7835, 0.6102, 0.7084], ["O", 0.0476, 0.4283, 0.656], ["La", 0.2947, 0.194, 0.5606], ["O", 0.3864, 0.9505, 0.8521], ["La", 0.1496, 0.8923, 0.6118], ["O", 0.7803, 0.0858, 0.7421], ["O", 0.0908, 0.5573, 0.5845], ["La", 0.7258, 0.2586, 0.6962], ["O", 0.9763, 0.07, 0.4772], ["O", 0.5452, 0.1988, 0.7257], ["O", 0.1202, 0.6383, 0.4496], ["La", 0.2499, 0.2831, 0.8156], ["O", 0.4317, 0.0806, 0.6691], ["O", 0.9691, 0.486, 0.4811], ["Ta", 0.0059, 0.4214, 0.5996], ["La", 0.0854, 0.4237, 0.7314], ["O", 0.0337, 0.5269, 0.8917], ["La", 0.2635, 0.3015, 0.9268], ["O", 0.2744, 0.4342, 0.8703], ["O", 0.0126, 0.8549, 0.5563], ["O", 0.3838, 0.3769, 0.4521], ["O", 0.0975, 0.1047, 0.8053], ["O", 0.3899, 0.8593, 0.9774], ["La", 0.8623, 0.976, 0.5357], ["O", 0.4998, 0.5143, 0.8882], ["O", 0.8949, 0.8547, 0.9805], ["Ta", 0.777, 0.0531, 0.8905], ["O", 0.0549, 0.6918, 0.9603], ["La", 0.0603, 0.1695, 0.6487], ["O", 0.8779, 0.3825, 0.9759], ["O", 0.232, 0.0296, 0.5123], ["O", 0.4699, 0.7036, 0.8357], ["O", 0.7347, 0.8033, 0.7354], ["O", 0.4369, 0.7179, 0.7302], ["Ta", 0.3651, 0.561, 0.8454], ["La", 0.6792, 0.7521, 0.8035], ["Ta", 0.3381, 0.917, 0.5201], ["O", 0.7211, 0.6739, 0.4721], ["O", 0.798, 0.3028, 0.4728], ["O", 0.4192, 0.4578, 0.8049], ["O", 0.164, 0.8894, 0.8116], ["La", 0.8737, 0.7301, 0.9016], ["O", 0.8847, 0.2928, 0.6253], ["La", 0.2672, 0.4534, 0.6422], ["O", 0.2499, 0.6381, 0.8117], ["Ta", 0.7728, 0.2474, 0.5798], ["O", 0.9949, 0.9796, 0.6459], ["O", 0.262, 0.8059, 0.556], ["Ta", 0.1422, 0.629, 0.9141], ["Ta", 0.7775, 0.707, 0.5894], ["O", 0.2255, 0.0048, 0.9425], ["O", 0.7408, 0.4889, 0.8835], ["O", 0.4743, 0.2492, 0.941], ["La", 0.5813, 0.0151, 0.6126], ["O", 0.3201, 0.2616, 0.7489], ["O", 0.2988, 0.6662, 0.8951], ["La", 0.3524, 0.8235, 0.792], ["O", 0.7497, 0.0035, 0.947], ["O", 0.6574, 0.7222, 0.8898], ["La", 0.5777, 0.9914, 0.7203], ["O", 0.9167, 0.164, 0.5548], ["O", 0.1913, 0.0854, 0.6048], ["La", 0.459, 0.8149, 0.9023], ["O", 0.4437, 0.359, 0.6757], ["O", 0.1159, 0.3142, 0.5829], ["O", 0.8595, 0.3429, 0.7441], ["O", 0.2587, 0.7798, 0.6605], ["O", 0.7763, 0.6109, 0.9557], ["O", 0.4656, 0.1913, 0.8418], ["O", 0.2001, 0.1893, 0.877], ["La", 0.6009, 0.3114, 0.8818], ["O", 0.6604, 0.5988, 0.5788], ["O", 0.2698, 0.7887, 0.4792], ["O", 0.2693, 0.5072, 0.7117]]}, "definitions": "The barrier for holes is the channel's valence edge less the insulator's, and that for electrons is the insulator's conduction edge less the channel's. By our own rule, the glass's valence edge passes over one filled level for every 20 anions, which in oxides usually puts it 0.2 to 0.7 eV under the highest, and with nitrogen can put it further. Its conduction edge passes over up to as many empty levels that are spread over fewer than ten atoms.", "run_times": ["r²SCAN and HSE06 on the channel's crystal in our DFT code (8 atoms): 44 s on 16 vCPUs (Intel Xeon).", "melt, quench and vibrations of the glass with PET-MAD, 6 runs (95 atoms): 2,157 to 3,503 s each on 4 vCPUs (AMD EPYC).", "r²SCAN relaxation of the glass in our DFT code, 6 runs (95 atoms): 153 to 1,189 s each on 16 vCPUs (AMD EPYC, Intel Xeon).", "levels of the glass in our DFT code, once with HSE06 and twice with dielectric-dependent PBE0, 6 runs (95 atoms): 379 to 467 s each on 16 vCPUs (AMD EPYC, Intel Xeon).", "melt and quench of the insulator on the channel with PET-MAD, 10 runs (216 atoms): 802 to 1,340 s each on 16 vCPUs (AMD EPYC).", "r²SCAN relaxation of the stack in our DFT code, 10 runs (216 atoms): 286 to 861 s each on 16 vCPUs (AMD EPYC, Intel Xeon)."]}